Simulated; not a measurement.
{"formula": "NaCrSi2O6", "space_group": "C2/c", "property": "the elastic constants, and the bulk, shear and Young's moduli", "method": {"name": "small strains, starting from the crystal as relaxed in revPBE+D3", "program": "our DFT code", "run_in": "revPBE+D3", "as_run": ["Our DFT code strained the relaxed crystal, in revPBE+D3."], "in_general": "The cell is strained slightly along each independent direction, its atoms are relaxed, and the elastic constants are read from the stresses, in the ground state's own method and magnetic order. The moduli are Hill's means for a dense polycrystal at 0 K. They say how a perfect crystal gives at first, and nothing of when it yields or breaks. Our DFT code, VASP or ABINIT gives the forces and stresses, and our own scripts fit the constants to them. Outside our DFT code they also relax the atoms, and they correct VASP's stress for its cutoff."}, "notes": ["Our DFT code strained the relaxed crystal, in revPBE+D3."], "structure": {"cell": {"a": 9.622, "b": 8.71, "c": 5.27, "beta": 107.02}, "sites": [["Na", "4e", 0, 0.1973, 0.25], ["Cr", "4e", 0, 0.5918, 0.25], ["Si", "8f", 0.2076, 0.0927, 0.769], ["O", "8f", 0.1136, 0.4184, 0.1372], ["O", "8f", 0.1401, 0.2609, 0.6915], ["O", "8f", 0.1454, 0.0144, 0.9989]], "relaxed_in": "revPBE+D3", "starting_structure": "a measured one from the Crystallography Open Database"}, "values": {"bulk_modulus_in_GPa": 120, "shear_modulus_in_GPa": 73, "Young's_modulus_in_GPa": 182}, "notes_on_the_results": {"notes": ["Elastic constants in GPa (atoms relaxed under strains of about 1%, x along a and y in the plane of a and b): C₁₁ = 225, C₁₂ = 86.9, C₁₃ = 56.6, C₂₂ = 201, C₂₃ = 57.9, C₃₃ = 268, C₄₄ = 66.9, C₅₅ = 51.2, C₆₆ = 97.0, C₁₅ = 15.2, C₂₅ = 9.9, C₃₅ = 15.8, C₄₆ = −2.1.", "A polycrystal, by Hill's mean: bulk modulus 120 GPa, shear modulus 73.0 GPa, Young's modulus 182 GPa, Poisson's ratio 0.25."]}, "run_times": {"this_calculation": ["Our DFT code, revPBE+D3 relaxation in a fixed cell for the elastic constants, 9 runs (20 atoms, 90 k-points, spin-polarised): from 24 s (3 steps) to 1.8 min (5 steps) on 16 vCPUs, summing to 7.9 min."]}}